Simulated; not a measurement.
{"formula": "V4ZnAl", "space_group": "P4/mmm", "property": "magnetocrystalline anisotropy and orbital moments", "method": {"name": "r²SCAN with spin–orbit coupling, in the projected form, by second variation, summed by tetrahedra", "program": "dft", "known_error": "On 20 ferromagnetic metals in our tests, given their measured structures and orders, it had the measured easy direction for 16 and the anisotropy constant within a factor of two for 10, but another order can reverse its sign. r²SCAN has no unique form for spins that can tilt. On 60 random magnets with small cells, in the DFT code but with smearing, older PAW data and coarser k-meshes, the spin–orbit part in its multicollinear form, which we trust less, differed from the projected form's by a median of 21%, and had the other sign for 6. In the projected form, second variation came within 10% of self-consistent runs for 56 of the 58 of those that had both."}, "notes": ["The anisotropy is for 0 K, and includes the dipolar energy. We haven't tested the orbital moments against measurements.", "The remaining notes are on the crystal's structure and ground state.", "r²SCAN can give a metal moments that are too large, or that the real one lacks, and can choose the wrong order."], "structure": {"cell": {"a": 3.097, "c": 8.744}, "sites": [["V", "2g", 0, 0, 0.3193], ["V", "2h", 0.5, 0.5, 0.1688], ["Zn", "1a", 0, 0, 0], ["Al", "1d", 0.5, 0.5, 0.5]], "relaxed_in": "r²SCAN", "starting_structure": "a calculated one from the Alexandria database"}, "values": {"anisotropy_constant_MJ_per_m3": -0.18, "anisotropy_energy_meV_per_magnetic_atom": -0.046, "easy_plane_at_right_angles_to": "c", "direction_is_clear_of_the_k_point_error": true, "orbital_moments_μB": {"spins along c": {"V1": -0.018, "V2": -0.007}, "spins along a": {"V1": -0.018, "V2": -0.007}}}, "ground_state": {"method": "r²SCAN", "program": "dft", "energy_above_hull_meV_per_atom": 124, "magnetic_order": "antiferromagnetic"}, "notes_on_the_results": {"notes": ["In the calculated order, spins are parallel out to 3.10 Å, and opposed in all of the V1–V1 pairs at 3.16 Å and in none at 4.38 Å. That leaves out the V atoms with smaller moments. An element's sites are numbered as they come in the structure. The real crystal's pattern can be another.", "Spin–orbit coupling is added to the collinear state by second variation. In r²SCAN the spin moments within atomic spheres are V1 ±1.25, V2 ±0.24 μB.", "The spins lie in the plane at right angles to c. Along c they cost 0.046 meV per magnetic atom more, so K = −0.175 MJ/m³, to within about 0.004 from the k-points and how they are summed.", "In meV per magnetic atom, the energy along a less that along c is made of −0.0104 from spin–orbit coupling in second variation with smearing, −0.0016 from removing the smearing and −0.0339 from the dipolar fields between the atoms (without a sample's shape). Half the change in each element's spin–orbit energy is V −0.0117, Zn +0.0011, Al +0.0006. That splits what two elements cause together equally between them, and would add up to the first part if second order were exact.", "Orbital moments are means over a site's atoms, projected on orthogonalised (Löwdin) atomic orbitals, in second variation, and positive where parallel to the atom's spin.", "The dipolar part is summed over the spin density of the run without spin–orbit coupling. It leaves out each atom's field on itself, taking an atom to be all the points that lie nearest to it. With touching spheres as the atoms, it would be −0.0335 meV per magnetic atom, in place of −0.0339.", "In its projected form, r²SCAN sees the spin density only along the direction that is being tested, so a tilt of the spins away from that direction has no exchange field.", "The finest k-mesh has 2,304 points. The directions' energies are summed on it by tetrahedra, which have no smearing but converge more slowly with the k-mesh. The density, the spin and orbital moments and the elements' shares have a Gaussian smearing of 0.1 eV. The PAW data and the cutoff, of 429 eV, are the defaults of the DFT code."]}, "run_times": {"this_property": ["r²SCAN single point (12 atoms, 288 k-points, spin-polarised): 34 s on 4 vCPUs (Intel Xeon).", "NumPy and SciPy, dipolar sum over the spin density: 8 s on 4 vCPUs (Intel Xeon).", "r²SCAN single point with force-theorem magnetic anisotropy, continued from the converged state (12 atoms, 288 k-points, 2,304-point k-mesh for the non-self-consistent bands, spin-polarised): 6.0 min on 4 vCPUs (Intel Xeon).", "Together these used 27 vCPU-minutes."]}}